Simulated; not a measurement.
{"formula": "Fe3PdAs8", "space_group": "P2/m", "property": "magnetic ground state among collinear orders", "method": {"name": "r²SCAN", "program": "dft", "known_error": "On metals of V to Ni other than oxides and halides in our tests, it told rightly whether a magnet has a net moment or is an antiferromagnet in 82 of 96, made strong magnets' net moments 14% too large on average, and gave moments to 13 of 22 that have no magnetic order. Its competing phases and elements may have used any of our builds. Put on one zero, their energies agreed within 0.13 meV per atom in nine of ten, but about one magnetic run in fifty ended in another state."}, "notes": ["The moments are spins alone, and a site's is that within a sphere whose radius is about 0.4 of its atom's shortest bond.", "A label such as Fe1 counts that element's sites, in the structure's order.", "The polarisation is averaged over about 0.1 eV.", "Moments that are too large can reverse the polarisation's sign, as they do in iron.", "r²SCAN puts the magnetic metals Cr, Fe and Co too low in energy beside many of their compounds, so one that has been made can seem unstable, most of all where that element is among its competing phases.", "In our tests r²SCAN made most magnetic metals' net moments too large, a few by over half. A weak moment can be several times too large, and even a large one may not be real."], "caution": "Some of these results are doubtful; see the notes after them.", "structure": {"cell": {"a": 5.251, "b": 3.048, "c": 12.075, "beta": 90.11}, "sites": [["Fe", "1a", 0, 0, 0], ["Fe", "2n", 0.497, 0.5, 0.7522], ["Pd", "1c", 0, 0, 0.5], ["As", "2m", 0.1827, 0, 0.6935], ["As", "2m", 0.1905, 0, 0.1802], ["As", "2n", 0.3181, 0.5, 0.9329], ["As", "2n", 0.3396, 0.5, 0.4258]], "relaxed_in": "r²SCAN", "starting_structure": "a calculated one, made by putting other elements into a structure from the Materials Project or the Crystallography Open Database and relaxing it with the learned potential PET-OMat"}, "values": {"magnetic_order": "ferrimagnetic", "kind_of_order_is_decided_in_this_method": false, "net_moment_μB_per_formula_unit": 0.15, "magnetisation_T": 0.009, "site_moments_μB": {"Fe1": -1.57, "Fe2": 0.94}, "spin_polarisation_at_fermi_level_percent": 47, "list_of_orders": [{"order": "spins opposed in none of the Fe1–Fe1 pairs at 3.05 Å, all of the Fe1–Fe2 pairs at 4.25 Å, none of the Fe1–Fe1 pairs at 5.24 Å and all of the Fe2–Fe2 pairs at 6.09 Å", "energy_meV_per_magnetic_atom": -0.8}, {"order": "the ground state's order (spins opposed in none of the Fe1–Fe1 pairs at 3.05 Å, all of the Fe1–Fe2 pairs at 4.25 Å, none of the Fe1–Fe1 pairs at 5.24 Å and none of the Fe2–Fe2 pairs at 6.09 Å)", "energy_meV_per_magnetic_atom": -0.4}, {"order": "spins opposed in none of the Fe1–Fe1 pairs at 3.05 Å, half of the Fe1–Fe2 pairs at 4.25 Å, all of the Fe1–Fe1 pairs at 5.24 Å and all of the Fe2–Fe2 pairs at 6.09 Å", "energy_meV_per_magnetic_atom": 5.1}, {"order": "spins opposed in all of the Fe1–Fe1 pairs at 3.05 Å, half of the Fe1–Fe2 pairs at 4.25 Å, none of the Fe1–Fe1 pairs at 5.24 Å and none of the Fe2–Fe2 pairs at 6.09 Å", "energy_meV_per_magnetic_atom": 17.5}]}, "ground_state": {"method": "r²SCAN", "program": "dft", "energy_above_hull_meV_per_atom": 8}, "notes_on_the_results": {"notes": ["Another order lies about as low in the rougher runs, and the net moment is small, so the kind of order isn't decided.", "By their coarse meshes of k-points, the list's energies can be several meV off.", "Spins are parallel out to 3.05 Å, and opposed in all of the Fe1–Fe2 pairs at 4.26 Å and in none of the Fe1–Fe1 pairs at 5.25 Å.", "This is the lowest state found from 23 collinear starts. The list's distances and energies, per Fe, are from rougher runs with fewer k-points, on the structure relaxed from parallel spins. The differences below zero are too small for those runs to tell, and the lowest had no final run. Some spins of a parallel start turned over by themselves, so there is no relaxed parallel state to compare with. The list leaves out further states, from +5.9 up."]}}